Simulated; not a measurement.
{"formula": "SrMgRu2O8", "space_group": "P-3m1", "property": "a calculation that gave no result", "of": {"calculation": "magnetocrystalline anisotropy", "settings": {"functional": "r2SCAN", "self-consistent": false}}, "method": {"name": "magnetocrystalline anisotropy, for the crystal as relaxed in r²SCAN", "program": "dft"}, "notes": ["The remaining notes are on the crystal's structure and ground state.", "r²SCAN can choose the wrong magnetic order, or give one to a crystal that really has none."], "caution": "The crystal's structure or ground state is in some doubt; see the notes after the results.", "structure": {"cell": {"a": 5.657, "c": 6.851}, "sites": [["Sr", "1a", 0, 0, 0], ["Mg", "1b", 0, 0, 0.5], ["Ru", "2d", "1/3", "2/3", 0.2375], ["O", "2d", "1/3", "2/3", 0.9815], ["O", "6i", 0.1587, 0.8413, 0.3034]], "relaxed_in": "r²SCAN", "starting_structure": "a calculated one from the Alexandria database"}, "ground_state": {"method": "r²SCAN", "program": "dft", "energy_above_hull_meV_per_atom": 129, "magnetic_order": "antiferromagnetic"}, "notes_on_the_results": {"notes": ["The anisotropy is not settled, since second variation couldn't be solved, and self-consistent runs alone aren't made for an order of so low a symmetry. The finest k-mesh has 36 points, with a smearing of 0.05 eV.", "The remaining notes are on the crystal's structure and ground state.", "Without a U, the gap in r²SCAN of a compound with moments on an open d shell can be several times too narrow.", "The ground state leaves out spin–orbit coupling, which is strong on Ru, and can change or remove the moments, and with them the order and any gap."]}, "run_times": {"this_calculation": ["r²SCAN single point with force-theorem magnetic anisotropy, stopped by an error (24 atoms, 36 k-points, spin-polarised): 43 s on 16 vCPUs (AMD EPYC).", "r²SCAN single point (24 atoms, 36 k-points, spin-polarised): 16 s on 16 vCPUs (AMD EPYC).", "pymatgen, Ewald sums of magnetic dipoles: 1 s on 4 vCPUs (AMD EPYC).", "Together these used 16 vCPU-minutes."]}}